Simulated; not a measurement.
{"subject": "A step of wet etching: the Ge–H bond of Ge(SiH₃)₂F–H, attacked in water by HF₂⁻, with 3 further water molecules", "context": "The cluster is a free molecule that stands for one site of SiGe, with no lattice to hold it. The etchant is met in buffered and dilute HF. Clusters and etchants are crossed systematically, so this needn't be a workable etch, and one step's rate isn't a film's etch rate.", "cluster_smiles": "[F][Ge:1]([SiH3])([SiH3])[H:2]", "etchant_smiles": "[F-:3].F", "numbered_atoms": "1 is the centre, 2 leaves it, and 3 or an atom like it attacks. Protons on N, O, S and halogens are free to move, so the names are of the starting forms.", "total_charge": -1, "method": {"search": "A learned potential (OrbMol-v2), with a correction for the solvent that we fitted to DFT, searched at random for the complexes, intermediates and saddles, with protons passing directly or by way of the other molecules. It kept only paths on which the named etchant breaks the named bond, though a water may bind the centre too, and which leave the cluster's other bonds whole. So an attack by another of the molecules, on another bond or on a capping group may be faster. Most of that search ran on a quicker network that we taught to copy the potential, which then refined the lowest. All structures are closed shells, so no path by way of radicals, or of the solid's own electrons and holes, was searched.", "structures_and_vibrations": "B3LYP-D4 in PySCF, in a C-PCM continuum of water with SMD's radii (but at least 2 Å for metals), then converged the lowest candidates, followed each saddle downhill to both its ends by relaxations in short steps, and gave the vibrations, by differences of its forces. Its basis is def2-SVP on H to F, and def2-TZVP on heavier atoms without the main groups' f functions, with diffuse functions on N, chalcogens and halogens. Every structure, vibration and energy here is from DFT or beyond. ", "energies": "Final energies are single points by PySCF, in the def2-TZVPD basis with density fitting, in SMD's continuum of water at 25 °C, with SMD18's radii for Br and I and at least 2 Å for each metal. Elements past Kr have def2's scalar-relativistic core potentials, and there is no other relativity, no spin–orbit coupling and no counterpoise correction. The second continuum is C-PCM, with 1.2 times the van der Waals radii (1.32 Å for H, and at least 2.4 Å for metals) and no surface tensions. The values in a vacuum are on the same structures. There most ions with two or more negative charges don't bind their last electrons, which only the basis holds in. CCSD(T) is a composite estimate of its basis limit in a vacuum, with ωB97M-V's solvation energy added: Hartree–Fock in quadruple zeta, MP2's correlation extrapolated from triple and quadruple zeta (both by PySCF), and Psi4's DLPNO-CCSD(T) less its local MP2 in triple zeta, with its normal cut-offs, but for a tight one on pairs and looser ones on triples. The bases are jun-cc-pV(n+d)Z for H, B to F and Al to Cl, cc-pwCVnZ for the d block, and aug-cc-pwCVnZ less its highest diffuse shell for the heavier p block, with core potentials from Cu on. The d block's outer cores and the heavier p block's d shells are correlated, and other cores are frozen. On 14 small reactions of ours, the local approximation was 0.014 eV (0.6% of their mean size) from canonical CCSD(T) on average, and at most 0.04 eV (3%), and bound every complex a little too weakly.", "charges_and_bond_orders": "Charges, Wiberg's bond orders (both in intrinsic atomic orbitals) and frontier levels are ωB97M-V's in SMD. Atoms are numbered by their lines in that point's own structure, and angles are in degrees.", "free_energies": "A free energy adds to each method's energy the zero-point and thermal terms of a rigid rotor and harmonic oscillator, with Grimme's free-rotor entropy for soft modes, at 1 mol/L. Each state is the lowest arrangement that was found for it, with no symmetry number or entropy of conformers, so values are for one bond. Changes of conformer and of hydrogen bonds, the moves of protons away from an intermediate's centre or within the reactants' and products' complexes, and a metal's uptake of water are all taken to be fast.", "barriers_and_rates": "The barrier is the largest rise in free energy along the path, from the separate reactants, their complex, or any intermediate that is reached before that rise's top. B3LYP-D4, with estimated thermal terms, judges which minima off the path are so reached. But where such a minimum seemed deep enough to raise the barrier, and its way in lay within about 30 kJ/mol of that top, ωB97M-V at 25 °C settles it for all methods. Every method's barrier is along the path that is lowest by ωB97M-V, which needn't be its own lowest. Rates are Eyring's, with no tunnelling or recrossing. The continuum is that of pure water at 25 °C at every temperature, which is a rough stand-in for a hot or concentrated bath, and its own entropy is counted in the energy. Bringing molecules together costs a gas's entropy here, so a barrier from the separate reactants probably grows too fast with temperature, by roughly 15 kJ/mol in 100 K, and these rates give no reliable activation energy."}, "known_errors": "These calculations missed their check against measurements, in every method. On 31 measured rates of molecules in water, ωB97M-V's barriers are 13 kJ/mol (17%) off on average, which is over a hundredfold in rate. It orders 49 of 53 clearly different pairs of molecules' rates rightly, but its differences are about as far off as the measured ones are large. Against 19 etch rates of Si, Ge and their compounds, each taken as one site's barrier, it's 27 kJ/mol (30%) off, and orders only 16 of 21 clear pairs rightly, so it doesn't predict selectivities. Its 22 activation energies are 30 kJ/mol (51%) too low on average. No molecule tested an oxidation, fluoride's attack on Si, or any bond of Si or Ge but Si–O, and nothing tested HfO₂, ZrO₂, a low-k film or any III–V compound but AlN. For bonds of Ge, ωB97M-V rightly makes SiGe slower than Si in TMAH, but with a barrier 40 kJ/mol (46%) too high. That of Ge in H₂O₂ is 57 (83%) too high, which wrongly makes it slower than Si there, though it really etches far faster. In our own tests, three new searches in place of the one, with an earlier and less thorough way of following them up, moved 102 barriers by 4 kJ/mol (6%) on average, 13 of them by over 10, and by at most 26. Converging and vibrating the structures again in a triple-zeta basis on every atom moved 21 smaller cases' barriers by 1.2 kJ/mol (1.4%) on average, and by at most 4. The forces leave out the grid's response. Adding it, on a finer grid, moved 34 structures' free energies by 0.3 kJ/mol on average (0.4% of a typical barrier), and by at most 3.", "separate_reactants": {"about": "The zero of every level is the cluster alone at 1 mol/L, and the etchant together with its waters at 1 mol/L, each in the continuum. The etchant's waters are arranged as in a further search, for forms with fewer hydrogen bonds, whose softer vibrations lower the free energy. ", "cluster": {"centre": "Ge2", "centre's_charge": 0.55, "centre's_neighbours": [{"atoms": "Ge2–H5", "group": "H, which leaves", "length_ang": 1.543, "bond_order": 0.94, "charge": -0.08}, {"atoms": "Ge2–F1", "group": "F", "length_ang": 1.828, "bond_order": 0.58, "charge": -0.61, "hydrogen_bonds_accepted": 0, "angle_from_the_leaving_atom": 102}, {"atoms": "Ge2–Si3", "group": "SiH₃", "length_ang": 2.4, "bond_order": 0.97, "charge": 0.44, "angle_from_the_leaving_atom": 113}, {"atoms": "Ge2–Si4", "group": "SiH₃", "length_ang": 2.4, "bond_order": 0.97, "charge": 0.44, "angle_from_the_leaving_atom": 113}], "highest_filled_eV": -9.676, "lowest_empty_eV": 0.758}, "etchant_with_its_waters": {"molecules": "HF₂⁻ + 3 H₂O", "highest_filled_eV": -11.33, "imaginary_modes_counted_as_real_per_cm": ["52i"]}}, "mechanism": "direct: no adduct of the new group was found to lie on the path", "lowest_path_found": [{"point": "the reactants' complex", "molecules": "GeSi₂H₇F + HF₂⁻ + 3 H₂O", "free_energy_at_25_C_kJ_per_mol": {"ωB97M-V": 22.0, "PBE0-D3(BJ)": 25.5, "r²SCAN-D4": 19.6, "LC-ωPBE-D3(BJ)": 27.4, "ωB97M-V in C-PCM": 18.3}, "energy_without_thermal_terms_by_ωB97M-V_kJ_per_mol": -44.0, "centre": "Ge2", "centre's_charge": 0.55, "centre's_neighbours": [{"atoms": "Ge2–H5", "group": "H, which leaves", "length_ang": 1.54, "bond_order": 0.94, "charge": -0.09}, {"atoms": "Ge2–F1", "group": "F", "length_ang": 1.868, "bond_order": 0.51, "charge": -0.65, "hydrogen_bonds_accepted": 0, "angle_from_the_leaving_atom": 98}, {"atoms": "Ge2–Si3", "group": "SiH₃", "length_ang": 2.39, "bond_order": 0.97, "charge": 0.44, "angle_from_the_leaving_atom": 116}, {"atoms": "Ge2–Si4", "group": "SiH₃", "length_ang": 2.392, "bond_order": 0.97, "charge": 0.43, "angle_from_the_leaving_atom": 116}]}, {"point": "saddle 1", "what": "Between the two ends of its descents, Ge2–F6 forms, Ge2–F7 forms, Ge2–H5 breaks and H20 moves from F7 to H5.", "unstable_mode_per_cm": "337i", "that_mode_mostly_changes": ["H5–H20", "F7–H20", "Ge2–H5"], "free_energy_at_25_C_kJ_per_mol": {"ωB97M-V": 125.0, "PBE0-D3(BJ)": 127.2, "r²SCAN-D4": 109.6, "LC-ωPBE-D3(BJ)": 135.0, "ωB97M-V in C-PCM": 127.3}, "energy_without_thermal_terms_by_ωB97M-V_kJ_per_mol": 63.5, "centre": "Ge2", "centre's_charge": 0.77, "centre's_neighbours": [{"atoms": "Ge2–H5", "group": "H, which leaves", "length_ang": 1.896, "bond_order": 0.41, "charge": -0.26}, {"atoms": "Ge2–F1", "group": "F", "length_ang": 1.817, "bond_order": 0.58, "charge": -0.6, "hydrogen_bonds_accepted": 0, "angle_from_the_leaving_atom": 86}, {"atoms": "Ge2–Si3", "group": "SiH₃", "length_ang": 2.403, "bond_order": 0.94, "charge": 0.44, "angle_from_the_leaving_atom": 89}, {"atoms": "Ge2–Si4", "group": "SiH₃", "length_ang": 2.402, "bond_order": 0.94, "charge": 0.45, "angle_from_the_leaving_atom": 91}, {"atoms": "Ge2–F6", "group": "F", "length_ang": 1.973, "bond_order": 0.37, "charge": -0.66, "hydrogen_bonds_accepted": 1, "angle_from_the_leaving_atom": 175}, {"atoms": "Ge2–F7", "group": "FH", "length_ang": 3.299, "bond_order": 0.04, "charge": -0.57, "hydrogen_bonds_accepted": 2, "angle_from_the_leaving_atom": 39}], "other_changing_bonds": [{"atoms": "H5–H20", "length_ang": 1.06, "bond_order": 0.36}, {"atoms": "F7–H20", "length_ang": 1.109, "bond_order": 0.44}]}, {"point": "the products' complex", "molecules": "GeSi₂H₆F₃⁻ + H₂ + 3 H₂O", "free_energy_at_25_C_kJ_per_mol": {"ωB97M-V": -3.2, "PBE0-D3(BJ)": 14.1, "r²SCAN-D4": -6.1, "LC-ωPBE-D3(BJ)": 10.0, "ωB97M-V in C-PCM": -6.1}, "energy_without_thermal_terms_by_ωB97M-V_kJ_per_mol": -54.2, "centre": "Ge2", "centre's_charge": 0.97, "centre's_neighbours": [{"atoms": "Ge2–H5", "group": "H₂, which leaves", "length_ang": 3.341, "bond_order": 0, "charge": 0.01}, {"atoms": "Ge2–F1", "group": "F", "length_ang": 1.813, "bond_order": 0.58, "charge": -0.6, "hydrogen_bonds_accepted": 0}, {"atoms": "Ge2–Si3", "group": "SiH₃", "length_ang": 2.393, "bond_order": 0.94, "charge": 0.42}, {"atoms": "Ge2–Si4", "group": "SiH₃", "length_ang": 2.395, "bond_order": 0.94, "charge": 0.41}, {"atoms": "Ge2–F6", "group": "F", "length_ang": 1.89, "bond_order": 0.47, "charge": -0.67, "hydrogen_bonds_accepted": 0}, {"atoms": "Ge2–F7", "group": "F", "length_ang": 2.105, "bond_order": 0.28, "charge": -0.64, "hydrogen_bonds_accepted": 2}]}], "barrier": {"at_25_C_kJ_per_mol": {"ωB97M-V": 125.0, "PBE0-D3(BJ)": 127.2, "r²SCAN-D4": 109.6, "LC-ωPBE-D3(BJ)": 135.0, "ωB97M-V in C-PCM": 127.3}, "range_over_the_methods_kJ_per_mol": 25.4, "that_range_as_percent_of_ωB97M-V's_barrier": 20, "by_ωB97M-V_it_runs": "from the separate reactants to saddle 1", "its_parts_by_ωB97M-V_kJ_per_mol": {"energy_in_a_vacuum": 20.4, "the_continuum": 43.1, "zero_point_energy": 1.7, "thermal_enthalpy": -2.3, "minus_T_times_entropy": 62.1}, "the_same_rise_by_the_structures'_B3LYP-D4_kJ_per_mol": 138.8}, "rates": [{"celsius": 25, "barrier_by_ωB97M-V_kJ_per_mol": 125.0, "log10_of_the_rate_per_second_with_1_mol_per_L_of_etchant": {"ωB97M-V": -9.1, "PBE0-D3(BJ)": -9.5, "r²SCAN-D4": -6.4, "LC-ωPBE-D3(BJ)": -10.9, "ωB97M-V in C-PCM": -9.5}, "log10_of_the_dilute_rate_constant_from_the_separate_reactants_by_ωB97M-V_L_per_mol_s": -9.1}, {"celsius": 80, "barrier_by_ωB97M-V_kJ_per_mol": 135.8, "log10_of_the_rate_per_second_with_1_mol_per_L_of_etchant": {"ωB97M-V": -7.2, "PBE0-D3(BJ)": -7.5, "r²SCAN-D4": -4.9, "LC-ωPBE-D3(BJ)": -8.7, "ωB97M-V in C-PCM": -7.6}}], "another_path": {"mechanism": "associative: the centre takes a new group, and the bond breaks afterwards", "points": ["the reactants' complex", {"point": "held point 1", "what": "No lower saddle was found for this part, in which Ge2–F7 forms. In its place this is the structure relaxed with Ge2–F7 held apart, from which DFT falls to the bonded side when it's let go.", "force_left_on_that_bond_eV_per_ang": 0.09, "free_energy_at_25_C_kJ_per_mol": {"ωB97M-V": 49.9, "PBE0-D3(BJ)": 52.3, "r²SCAN-D4": 45.3, "LC-ωPBE-D3(BJ)": 51.4, "ωB97M-V in C-PCM": 54.3}, "energy_without_thermal_terms_by_ωB97M-V_kJ_per_mol": -23.9, "centre": "Ge2", "centre's_charge": 0.54, "centre's_neighbours": [{"atoms": "Ge2–H5", "group": "H, which leaves", "length_ang": 1.544, "bond_order": 0.94, "charge": -0.09}, {"atoms": "Ge2–F1", "group": "F", "length_ang": 1.84, "bond_order": 0.56, "charge": -0.62, "hydrogen_bonds_accepted": 0, "angle_from_the_leaving_atom": 101}, {"atoms": "Ge2–Si3", "group": "SiH₃", "length_ang": 2.399, "bond_order": 0.97, "charge": 0.43, "angle_from_the_leaving_atom": 113}, {"atoms": "Ge2–Si4", "group": "SiH₃", "length_ang": 2.398, "bond_order": 0.97, "charge": 0.43, "angle_from_the_leaving_atom": 114}, {"atoms": "Ge2–F7", "group": "F", "length_ang": 3.367, "bond_order": 0, "charge": -0.68, "hydrogen_bonds_accepted": 3, "angle_from_the_leaving_atom": 70}]}, {"point": "intermediate 1", "what": "an adduct", "molecules": "GeSi₂H₈F₃⁻ + 3 H₂O", "free_energy_at_25_C_kJ_per_mol": {"ωB97M-V": 24.1, "PBE0-D3(BJ)": 28.6, "r²SCAN-D4": 21.3, "LC-ωPBE-D3(BJ)": 29.6, "ωB97M-V in C-PCM": 19.7}, "energy_without_thermal_terms_by_ωB97M-V_kJ_per_mol": -42.0, "centre": "Ge2", "centre's_charge": 0.53, "centre's_neighbours": [{"atoms": "Ge2–H5", "group": "H, which leaves", "length_ang": 1.537, "bond_order": 0.94, "charge": -0.08}, {"atoms": "Ge2–F1", "group": "F", "length_ang": 2.356, "bond_order": 0.17, "charge": -0.62, "hydrogen_bonds_accepted": 1, "angle_from_the_leaving_atom": 84}, {"atoms": "Ge2–Si3", "group": "SiH₃", "length_ang": 2.387, "bond_order": 0.97, "charge": 0.45, "angle_from_the_leaving_atom": 117}, {"atoms": "Ge2–Si4", "group": "SiH₃", "length_ang": 2.387, "bond_order": 0.97, "charge": 0.43, "angle_from_the_leaving_atom": 117}, {"atoms": "Ge2–F6", "group": "F", "length_ang": 1.901, "bond_order": 0.46, "charge": -0.63, "hydrogen_bonds_accepted": 1, "angle_from_the_leaving_atom": 96}]}, {"point": "saddle 2", "what": "Between the two ends of its descents, Ge2–O9 forms, Ge2–H5 breaks and H20 moves from F7 to H5.", "unstable_mode_per_cm": "530i", "that_mode_mostly_changes": ["F7–H20", "H5–H20", "Ge2–H5"], "free_energy_at_25_C_kJ_per_mol": {"ωB97M-V": 126.6, "PBE0-D3(BJ)": 125.8, "r²SCAN-D4": 108.2, "LC-ωPBE-D3(BJ)": 135.7, "ωB97M-V in C-PCM": 124.5}, "energy_without_thermal_terms_by_ωB97M-V_kJ_per_mol": 60.3, "centre": "Ge2", "centre's_charge": 0.81, "centre's_neighbours": [{"atoms": "Ge2–H5", "group": "H₂, which leaves", "length_ang": 1.974, "bond_order": 0.31, "charge": -0.24}, {"atoms": "Ge2–F1", "group": "F", "length_ang": 1.815, "bond_order": 0.58, "charge": -0.6, "hydrogen_bonds_accepted": 0, "angle_from_the_leaving_atom": 80}, {"atoms": "Ge2–Si3", "group": "SiH₃", "length_ang": 2.4, "bond_order": 0.94, "charge": 0.44, "angle_from_the_leaving_atom": 92}, {"atoms": "Ge2–Si4", "group": "SiH₃", "length_ang": 2.398, "bond_order": 0.94, "charge": 0.45, "angle_from_the_leaving_atom": 87}, {"atoms": "Ge2–F6", "group": "F", "length_ang": 1.925, "bond_order": 0.43, "charge": -0.63, "hydrogen_bonds_accepted": 1, "angle_from_the_leaving_atom": 169}], "other_changing_bonds": [{"atoms": "H5–H20", "length_ang": 0.969, "bond_order": 0.49}, {"atoms": "F7–H20", "length_ang": 1.208, "bond_order": 0.34}]}, "the products' complex"], "barrier_at_25_C_kJ_per_mol": {"ωB97M-V": 126.6, "PBE0-D3(BJ)": 125.8, "r²SCAN-D4": 108.2, "LC-ωPBE-D3(BJ)": 135.7, "ωB97M-V in C-PCM": 124.5}}, "other_minima": [{"point": "intermediate 2", "what": "an adduct", "molecules": "GeSi₂H₉OF + HF₂⁻ + 2 H₂O", "free_energy_at_25_C_kJ_per_mol": {"ωB97M-V": 30.0, "PBE0-D3(BJ)": 29.8, "r²SCAN-D4": 25.4, "LC-ωPBE-D3(BJ)": 32.6, "ωB97M-V in C-PCM": 21.3}, "energy_without_thermal_terms_by_ωB97M-V_kJ_per_mol": -39.5, "centre": "Ge2", "centre's_charge": 0.53, "centre's_neighbours": [{"atoms": "Ge2–H5", "group": "H, which leaves", "length_ang": 1.539, "bond_order": 0.94, "charge": -0.09}, {"atoms": "Ge2–F1", "group": "F", "length_ang": 1.881, "bond_order": 0.49, "charge": -0.66, "hydrogen_bonds_accepted": 0, "angle_from_the_leaving_atom": 97}, {"atoms": "Ge2–Si3", "group": "SiH₃", "length_ang": 2.394, "bond_order": 0.97, "charge": 0.43, "angle_from_the_leaving_atom": 116}, {"atoms": "Ge2–Si4", "group": "SiH₃", "length_ang": 2.39, "bond_order": 0.97, "charge": 0.44, "angle_from_the_leaving_atom": 117}, {"atoms": "Ge2–O9", "group": "OH₂", "length_ang": 2.499, "bond_order": 0.17, "charge": -0.79, "hydrogen_bonds_accepted": 0, "angle_from_the_leaving_atom": 80}]}], "net_reaction": {"about": "That bond's reaction with the neutral reagent, between separate molecules in the continuum with no explicit water, each at 1 mol/L but for water, which is pure. Against eight measured equilibria, ωB97M-V's net reactions are 28 kJ/mol (109%) too favourable for the four in which HF replaces a borate's OH, and 6 (47%) off on average for the rest. Against the NBS tables (Wagman et al., J. Phys. Chem. Ref. Data 11, Suppl. 2, 1982), ωB97M-V in SMD hydrates a lone HF 14 kJ/mol (43%) too weakly, and a water 4 kJ/mol (16%) too strongly, which by itself makes the side with HF too high.", "smiles": "F + [F][GeH]([SiH3])[SiH3] >> [F][Ge]([F])([SiH3])[SiH3] + [H][H]", "free_energy_at_25_C_kJ_per_mol": {"ωB97M-V": -42.7, "PBE0-D3(BJ)": -34.0, "r²SCAN-D4": -49.5, "LC-ωPBE-D3(BJ)": -36.3, "CCSD(T)": -35.6, "ωB97M-V in C-PCM": -45.7}, "energy_without_thermal_terms_by_ωB97M-V_kJ_per_mol": -37.7}, "other_saddles_or_held_points": {"about": "These are the structures' own B3LYP-D4 energies, with no thermal terms, above the reactants' complex. None is on the paths above.", "list": [{"between": ["the reactants' complex", "intermediate 2"], "is_a_saddle": false, "energy_kJ_per_mol": 11.1, "changing_bonds_ang": ["Ge–O 3.46"]}]}, "starts_in_the_search": 8916, "series": ["Ge–H, with F or SiH₃ on the centre, in which what changes is the number of SiH₃ groups on the centre", "MF–H with two M′H₃ groups, in which what changes is the elements M and M′", "Ge(SiH₃)₂F–H with each etchant"], "structures_ang": {"the separate cluster": ["F 0.596 1.262 1.835", "Ge -0.312 0.714 0.346", "Si 1.343 0.809 -1.389", "Si -1.182 -1.435 0.966", "H -1.403 1.798 0.210", "H 0.710 0.418 -2.673", "H 1.881 2.188 -1.490", "H 2.442 -0.135 -1.065", "H -2.054 -1.297 2.159", "H -0.053 -2.347 1.273", "H -1.967 -1.975 -0.172"], "the reactants' complex": ["F -1.093 -3.376 -2.162", "Ge -0.775 -2.164 -0.777", "Si 1.171 -3.104 0.245", "Si -0.568 -0.111 -1.987", "H -2.097 -2.360 -0.012", "F -2.181 0.617 1.797", "F -0.340 -0.601 1.080", "O 0.849 3.228 -0.019", "O -1.842 3.196 0.760", "O 1.831 0.905 1.051", "H 2.284 -2.124 0.185", "H 0.901 -3.448 1.664", "H 1.589 -4.338 -0.473", "H -0.881 -0.332 -3.424", "H -1.497 0.910 -1.445", "H 0.825 0.390 -1.879", "H -1.362 0.064 1.479", "H 1.251 2.405 0.359", "H 1.316 3.956 0.417", "H -0.896 3.208 0.491", "H -1.981 2.302 1.127", "H 2.456 0.464 0.456", "H 1.039 0.312 1.067"], "saddle 1": ["F 0.333 -3.099 -1.083", "Ge 0.382 -1.465 -0.289", "Si 0.361 0.203 -2.019", "Si 0.370 -1.756 2.095", "H -1.512 -1.531 -0.354", "F 2.352 -1.562 -0.263", "F -2.288 0.325 0.454", "O -0.035 1.759 1.640", "O 2.538 1.031 0.609", "O -3.150 2.174 -1.401", "H -0.546 -0.293 -3.085", "H 1.723 0.399 -2.572", "H -0.161 1.485 -1.490", "H -0.923 -1.336 2.685", "H 0.554 -3.216 2.307", "H 1.491 -1.026 2.731", "H 2.664 0.112 0.286", "H 0.796 1.490 1.194", "H -0.758 1.313 1.164", "H -1.923 -0.636 0.038", "H 2.901 1.597 -0.089", "H -2.829 1.509 -0.757", "H -2.340 2.523 -1.803"], "the products' complex": ["F -1.835 2.247 -0.054", "Ge -0.597 1.310 0.881", "Si 1.535 2.396 0.920", "Si -1.305 -0.951 1.227", "H 1.076 0.122 3.517", "F -1.286 2.033 2.486", "F 0.033 0.661 -1.019", "O 1.843 -1.271 -1.293", "O -1.738 -0.341 -2.722", "O -0.153 -2.692 -2.724", "H 1.582 3.379 -0.192", "H 2.592 1.374 0.719", "H 1.767 3.096 2.208", "H -1.837 -1.137 2.600", "H -2.368 -1.264 0.238", "H -0.153 -1.860 1.015", "H 1.214 -0.522 -1.152", "H 1.521 -0.298 3.063", "H 1.972 -1.650 -0.411", "H -2.559 -0.467 -2.223", "H -1.119 0.087 -2.081", "H 0.600 -2.306 -2.226", "H -0.787 -1.945 -2.777"], "held point 1": ["F 0.677 -2.504 -2.207", "Ge 0.456 -1.082 -1.062", "Si -1.370 0.071 -2.107", "Si 0.230 -2.236 1.028", "H 1.813 -0.364 -1.229", "F -2.682 -0.793 0.751", "F 0.554 1.672 0.872", "O -1.752 1.220 1.725", "O 1.203 2.635 -1.466", "O 2.742 0.433 1.576", "H -1.828 1.228 -1.308", "H -2.482 -0.888 -2.317", "H -0.900 0.547 -3.435", "H -0.054 -1.316 2.151", "H -0.847 -3.247 0.899", "H 1.512 -2.943 1.286", "H -0.805 1.397 1.389", "H -1.678 1.123 2.687", "H -2.287 0.044 1.168", "H 1.649 1.900 -1.910", "H 0.943 2.264 -0.580", "H 1.902 0.895 1.308", "H 3.006 -0.057 0.784"], "intermediate 1": ["F -0.400 1.041 2.123", "Ge 0.183 -0.899 0.920", "Si 0.252 -1.750 3.149", "Si 1.892 0.582 0.155", "H -1.209 -0.737 0.289", "F 0.661 -2.471 -0.037", "F -1.696 2.494 0.911", "O -0.160 0.633 -3.026", "O 0.541 -2.048 -2.756", "O -2.284 1.480 -1.518", "H -1.079 -1.611 3.791", "H 1.252 -0.988 3.939", "H 0.638 -3.186 3.152", "H 2.734 -0.067 -0.883", "H 1.292 1.815 -0.411", "H 2.758 0.953 1.304", "H -1.087 1.814 1.487", "H -0.894 0.967 -2.451", "H 0.561 1.268 -2.909", "H 0.594 -2.235 -1.797", "H 0.301 -1.095 -2.810", "H -2.071 1.868 -0.638", "H -2.779 2.171 -1.984"], "saddle 2": ["F -0.855 -2.855 -1.452", "Ge -0.342 -1.315 -0.639", "Si -0.071 0.447 -2.245", "Si -0.446 -1.537 1.747", "H -2.301 -1.078 -0.588", "F 1.486 -1.887 -0.835", "F -3.147 0.779 0.169", "O -1.020 2.325 0.562", "O 1.442 1.576 1.632", "O 3.188 -0.021 0.094", "H 0.278 -0.222 -3.525", "H 1.050 1.318 -1.820", "H -1.312 1.235 -2.412", "H -1.222 -2.776 2.012", "H 0.912 -1.662 2.327", "H -1.159 -0.372 2.316", "H 1.989 1.021 1.035", "H -1.000 2.949 -0.179", "H -1.822 1.767 0.410", "H -2.680 -0.252 -0.251", "H 0.601 1.754 1.159", "H 2.633 -0.760 -0.243", "H 3.797 -0.434 0.725"], "intermediate 2": ["F -2.609 2.828 -1.123", "Ge -1.859 1.230 -0.473", "Si 0.401 1.952 -0.160", "Si -2.412 -0.241 -2.274", "H -2.720 1.117 0.797", "F -0.348 -0.721 3.007", "F 1.929 -0.712 3.182", "O 1.240 -1.864 -0.812", "O -1.022 -0.943 0.431", "O 3.166 -0.850 0.844", "H 0.496 3.420 -0.380", "H 1.284 1.268 -1.138", "H 0.867 1.639 1.213", "H -1.194 -0.966 -2.717", "H -3.432 -1.231 -1.842", "H -2.951 0.532 -3.423", "H 0.782 -0.714 3.099", "H 1.297 -1.402 -1.662", "H 1.969 -1.479 -0.261", "H -0.210 -1.296 -0.010", "H -0.788 -0.859 1.386", "H 3.395 0.057 0.591", "H 2.719 -0.765 1.724"]}, "run_times": ["search by a learned potential (OrbMol-v2) plus a model of solvation, 4 runs (11 to 23 atoms): 16 to 1,265 s each on 16 vCPUs (AMD EPYC).", "convergence of saddles, with the descents to their ends, by B3LYP-D4 in C-PCM water, in PySCF, 5 runs (23 atoms): 458 to 1,367 s each on 8 vCPUs (AMD EPYC, Intel Xeon).", "relaxation of the lowest candidates by B3LYP-D4 in C-PCM water, in PySCF, 4 runs (23 atoms): 303 to 389 s each on 8 vCPUs (AMD EPYC, Intel Xeon).", "vibrations by B3LYP-D4 in C-PCM water, in PySCF, 7 runs (23 atoms): 428 to 915 s each on 16 vCPUs (AMD EPYC, Intel Xeon).", "def2-TZVPD single points in PySCF, in four functionals in SMD water, and in ωB97M-V also in C-PCM and a vacuum, 14 runs (2 to 23 atoms): 5 to 716 s each on 4 vCPUs (AMD EPYC, Intel Xeon).", "relaxation of the lowest candidates by B3LYP-D4 in C-PCM water, in PySCF, 5 runs (2 to 12 atoms): 12 to 105 s each on 4 vCPUs (AMD EPYC, Intel Xeon).", "vibrations by B3LYP-D4 in C-PCM water, in PySCF, 5 runs (2 to 12 atoms): 4 to 208 s each on 4 vCPUs (AMD EPYC).", "search by a learned potential (OrbMol-v2) plus a model of solvation, 2 runs (2 atoms): 11 to 13 s each on 4 vCPUs (AMD EPYC)."]}